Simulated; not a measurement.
{"formula": "Ti1.5V0.5AlC", "space_group": "P6_3/mmc", "property": "random alloy", "of": {"alloy": "(Ti1-xVx)2AlC", "x": 0.25}, "method": {"name": "r²SCAN on a special quasirandom cell of 64 atoms, at 0 K and without the entropy of mixing", "program": "The DFT code, and icet 4.0 for the arrangement", "known_error": "We have no test on such alloys, and in our tests on eight alloys of two metals, the mixing energy missed the measured or fitted one by 17 meV per atom on average, and by 48 in Cu–Au."}, "notes": ["Neither end member was found to have moments, and the cell was calculated without spin.", "The distances are means over each shared site's 3 nearest atoms.", "The formation energy is relative to ω-Ti (lower in r²SCAN than its usual form), bcc V, fcc Al and graphite."], "structure": {"cell": {"a": 3.014, "c": 13.517}, "sites": [[{"Ti": 0.75, "V": 0.25}, "4f", "1/3", "2/3", 0.5842], ["Al", "2c", "1/3", "2/3", 0.25], ["C", "2a", 0, 0, 0]], "relaxed_in": "r²SCAN", "starting_structure": "one between the relaxed Ti2AlC and V2AlC, both begun in the structure of Ti2AlC, which is a calculated one from the Materials Project"}, "values": {"mixing_energy_meV_per_atom": 4.0, "interaction_parameter_eV_per_shared_site": 0.042, "formation_energy_eV_per_atom": -0.737, "density_g_per_cm3": 4.26, "volume_Å3_per_atom": 13.29, "volume_above_vegards_law_percent": -0.3, "mean_nearest_neighbour_distances_Å": {"Ti–C": 2.1, "V–C": 2.03}}, "ground_state": {"method": "r²SCAN", "program": "dft", "energy_above_hull_meV_per_atom": 4}, "notes_on_the_results": {"notes": ["The mixing energy takes the end members on the cell's own k-points, and would be 4.0 meV per atom with them on their usual meshes. In our tests on small cells of metals, the k-points left errors of up to 4 meV per atom in the mixing energy.", "The structure is the supercell's average, in Ti2AlC's symmetry, and the atoms lie up to 0.12 Å from its sites. A learned potential took the relaxation's first steps, and DFT finished it."]}, "run_times": {"this_property": ["r²SCAN single point, 5 runs (8 atoms): from 3 s (432 k-points, light settings) to 11 s (128 k-points, spin-polarised) on 4 vCPUs, summing to 36 s.", "r²SCAN relaxation (8 atoms, 432 k-points, 6 steps): 10 s on 4 vCPUs (Intel Xeon 6975P-C).", "r²SCAN single point with band energies (8 atoms, 507 k-points, bands at 164 k-points): 7 s on 4 vCPUs (AMD EPYC 9R45).", "The learned potential PET-OMat, first guess at the structure, which DFT may not use (8 atoms): 10 s on 4 vCPUs (AMD EPYC).", "r²SCAN single point, 11 runs (8 atoms): from 8 s (432 k-points, light settings) to 58 s (960 k-points) on 4 vCPUs (Intel Xeon), summing to 3.8 min.", "r²SCAN single point, 3 runs: from 11 s (16 atoms, 216 k-points, spin-polarised, light settings) to 1.8 min (64 atoms, 120 k-points) on 16 vCPUs, summing to 2.2 min.", "r²SCAN relaxation (8 atoms, 507 k-points, 6 steps): 16 s on 4 vCPUs (Intel Xeon).", "r²SCAN relaxation, 2 runs: 12 s (8 atoms, 1,156 k-points, 5 steps) and 2.2 min (64 atoms, 60 k-points, 4 steps) on 16 vCPUs.", "r²SCAN single point with band energies (8 atoms, 588 k-points, bands at 192 k-points): 14 s on 4 vCPUs (Intel Xeon).", "The learned potential PET-MAD, relaxations of the shaken end members, with the choice of their supercell (64 atoms): 33 s on 4 vCPUs (AMD EPYC).", "icet and the learned potential PET-MAD, search for a special quasirandom structure, and its relaxation to start DFT from (64 atoms): 29 s on 4 vCPUs (AMD EPYC).", "Together these used 1.7 vCPU-hours.", "Its runs, timed or not, include those on its pure end members."]}}